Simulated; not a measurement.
{"formula": "Cu4O(SeO3)3", "space_group": "P-1", "property": "dielectric response", "method": {"name": "r²SCAN finite displacements for the vibrations and the Born charges, by forces and Berry phases, and HSE06 perturbation theory for the electronic permittivity, at 0 K, in its magnetic order", "program": "dft", "known_error": "In our tests of this method on magnetic insulators in which HSE06 gave a value, most of them with a U, the electronic permittivity was typically 5% from the measured one (12 crystals, whose mean errors reached 10%), and the static one typically 7% (15, many measured at room temperature, whose mean errors reached 21%)."}, "notes": ["Perturbation theory here doesn't take r²SCAN with spin, so the electronic permittivity is HSE06's, on the same structure.", "The indices and the reflectance, at normal incidence, hold well below the gap and above the vibrations, and the polarisability is by Clausius and Mossotti's relation. A single permittivity is a mean over directions, and the single index and the reflectance follow from the mean electronic permittivity. The principal indices are listed lowest first, and the birefringence is their spread.", "Tensors have x along a and y in the plane of a and b, and a Born tensor is that of the atom at its site's listed position, with a row for each direction of the field. An element's sites are numbered in the structure's order.", "The listed frequencies are harmonic, at Γ and transverse, with each degenerate set given once. Stability away from Γ wasn't calculated.", "The remaining notes are on the crystal's structure and ground state.", "r²SCAN can choose the wrong magnetic order, or give one to a crystal that really has none."], "caution": "Some of these results are doubtful; see the notes after them.", "structure": {"cell": {"a": 8.012, "b": 8.182, "c": 8.357, "alpha": 77.81, "beta": 65.6, "gamma": 81.49}, "sites": [["Cu", "2i", 0.0162, 0.3718, 0.1737], ["Cu", "2i", 0.1067, 0.1622, 0.4807], ["Cu", "2i", 0.1799, 0.5493, 0.3901], ["Cu", "2i", 0.4119, 0.4441, 0.7324], ["Se", "2i", 0.1025, 0.2081, 0.8315], ["Se", "2i", 0.3362, 0.8125, 0.5294], ["Se", "2i", 0.4464, 0.2808, 0.1175], ["O", "2i", 0.0171, 0.6424, 0.0421], ["O", "2i", 0.0298, 0.3853, 0.3956], ["O", "2i", 0.0379, 0.7926, 0.2741], ["O", "2i", 0.1296, 0.9215, 0.5729], ["O", "2i", 0.2602, 0.6542, 0.7115], ["O", "2i", 0.2774, 0.3191, 0.6622], ["O", "2i", 0.2842, 0.3321, 0.0296], ["O", "2i", 0.3497, 0.1322, 0.2927], ["O", "2i", 0.3576, 0.7063, 0.3631], ["O", "2i", 0.4111, 0.4577, 0.2181]], "relaxed_in": "r²SCAN", "starting_structure": "a calculated one from the Materials Project"}, "values": {"static_permittivity": 6.36, "electronic_permittivity": 3.41, "ionic_permittivity": 2.95, "refractive_index": 1.85, "principal_refractive_indices": [1.817, 1.832, 1.89], "birefringence": 0.073, "reflectance_below_the_gap": 0.088, "electronic_polarisability_Å3_per_formula_unit": 25.9, "static_permittivity_tensor": [[6.1, 0.19, 0.44], [0.19, 5.8, 0.27], [0.44, 0.27, 7.17]], "electronic_permittivity_tensor": [[3.4, 0.04, 0.08], [0.04, 3.38, 0.11], [0.08, 0.11, 3.45]], "born_charges_e": [{"site": "Cu1", "mean": 1.86, "tensor": [[2.0, -0.21, 0.07], [0.31, 1.11, 0.14], [0.3, 0.12, 2.48]]}, {"site": "Cu2", "mean": 1.92, "tensor": [[1.59, -0.03, 0.27], [-0.13, 2.49, -0.28], [-0.2, 0.01, 1.69]]}, {"site": "Cu3", "mean": 1.71, "tensor": [[2.1, -0.09, -0.26], [0.12, 1.57, 0.4], [-0.1, 0.2, 1.45]]}, {"site": "Cu4", "mean": 2.1, "tensor": [[2.5, -0.16, 0.17], [-0.05, 1.88, 0.26], [-0.11, -0.12, 1.94]]}, {"site": "Se1", "mean": 2.63, "tensor": [[2.71, 1.01, -0.47], [0.69, 2.05, 0.36], [0.14, 1.3, 3.14]]}, {"site": "Se2", "mean": 2.73, "tensor": [[1.69, -0.77, 0.02], [-1.1, 3.67, 0.4], [0.21, -0.07, 2.84]]}, {"site": "Se3", "mean": 2.41, "tensor": [[2.09, 0.96, 0.88], [0.33, 2.54, -0.55], [0.97, -0.71, 2.61]]}, {"site": "O1", "mean": -1.67, "tensor": [[-0.9, 0.04, -0.31], [0.03, -1.62, -0.44], [-0.18, -1.49, -2.48]]}, {"site": "O2", "mean": -1.19, "tensor": [[-1.24, 0.05, -0.16], [-0.13, -1.14, -0.17], [-0.26, -0.08, -1.19]]}, {"site": "O3", "mean": -1.59, "tensor": [[-1.88, 0.04, -0.82], [-0.55, -0.99, -0.5], [-0.9, -0.08, -1.89]]}, {"site": "O4", "mean": -1.74, "tensor": [[-1.72, 0.36, 0.03], [1.5, -2.76, 0], [-0.03, 0.13, -0.74]]}, {"site": "O5", "mean": -1.54, "tensor": [[-1.2, 0.6, -0.18], [0.01, -1.67, 0.72], [0.38, 0.95, -1.74]]}, {"site": "O6", "mean": -1.57, "tensor": [[-2.05, -0.93, 0.91], [-0.39, -1.15, 0.18], [0.51, 0.4, -1.5]]}, {"site": "O7", "mean": -1.54, "tensor": [[-2.11, 0.16, -0.08], [0.19, -0.75, 0.11], [-0.93, 0.31, -1.77]]}, {"site": "O8", "mean": -1.43, "tensor": [[-0.99, -0.1, 0.11], [-0.35, -1.39, 1.02], [0.44, 0.49, -1.92]]}, {"site": "O9", "mean": -1.61, "tensor": [[-1.24, 0.19, 0.3], [-0.37, -2.04, -0.96], [-0.23, -1.01, -1.57]]}, {"site": "O10", "mean": -1.5, "tensor": [[-1.35, -1.12, -0.48], [-0.12, -1.8, -0.69], [-0.01, -0.34, -1.36]]}], "infrared_active_frequencies_cm-1": [63, 78, 89, 96, 111, 118, 124, 131, 132, 152, 157, 168, 175, 181, 184, 194, 207, 217, 236, 249, 265, 278, 299, 307, 309, 333, 360, 369, 386, 410, 434, 460, 472, 483, 491, 513, 529, 547, 551, 631, 661, 694, 714, 734, 744, 789, 801, 822], "permittivity_that_each_adds": [0.07, 0.06, 0.22, 0.14, 0.08, 0.02, 0.09, 0.02, 0.02, 0.07, 0.06, 0.01, 0.26, 0.02, 0.06, 0.01, 0.03, 0.02, 0.05, 0.08, 0.04, 0.03, 0.03, 0.04, 0.01, 0.08, 0.02, 0.06, 0.02, 0.12, 0.07, 0.05, 0.05, 0.03, 0.03, 0.09, 0.05, 0.0, 0.04, 0.21, 0.17, 0.13, 0.09, 0.04, 0.03, 0.01, 0.0, 0.02], "other_optical_frequencies_cm-1": [55, 72, 86, 91, 94, 95, 107, 111, 120, 132, 141, 148, 153, 160, 166, 173, 184, 189, 206, 211, 212, 238, 262, 269, 282, 292, 311, 331, 337, 366, 375, 378, 405, 424, 433, 467, 485, 492, 516, 530, 551, 587, 632, 662, 684, 718, 739, 768, 801, 817, 828], "highest_polar_longitudinal_frequency_cm-1": 836}, "ground_state": {"method": "r²SCAN", "program": "dft", "energy_above_hull_meV_per_atom": 0, "magnetic_order": "antiferromagnetic"}, "notes_on_the_results": {"notes": ["Of the 2.95 that the ions add to the mean permittivity, 0.26 comes from the vibration at 175 cm⁻¹ (kinetic energy 51% Cu, 31% O and 18% Se). The lowest vibration that adds 0.1 or more is at 89 cm⁻¹ (71% Cu and 20% O), and adds 0.22. The polar vibrations' mean frequency, weighted by what each adds and taken over inverse squares, is 173 cm⁻¹. That leaves out those under 78 cm⁻¹, which together add only 0.07.", "The lowest optical vibration's kinetic energy is 42% Se, 30% Cu and 28% O, and the highest one's 88% O and 12% Se.", "Where the gap without exact exchange is narrow or closed, as it is here, HSE06's electronic permittivity can be far off.", "The structure's symmetry forbids piezoelectricity.", "For comparison, the crystal was relaxed again and calculated wholly in PBEsol, with a U of 7 eV on Cu. Its volume there is 0.1% smaller. Its gap on the k-mesh is then 1.46 eV. That gives a mean electronic permittivity of 4.32 and a static one of 7.70, with the lowest vibration at 54 cm⁻¹. That relaxation, and any run in PBEsol with phonons or Berry phases, count in this record's times, but not in its values.", "The remaining notes are on the crystal's structure and ground state.", "Without a U, the gap in r²SCAN of a compound with moments on an open d shell can be several times too narrow."]}, "run_times": {"this_property": ["r²SCAN finite-difference Γ-point phonons with their ground state (68 atoms, 32 k-points, spin-polarised): 6.0 h on 16 vCPUs (Intel Xeon).", "r²SCAN single point with Berry-phase polarisation (68 atoms, 60 k-points, spin-polarised): 2.6 min on 16 vCPUs (AMD EPYC).", "r²SCAN single point with Berry-phase polarisation, 102 runs (68 atoms, 60 k-points, spin-polarised): 1.7 to 8.5 min each on 32 vCPUs, summing to 6.5 h.", "HSE06 single point (68 atoms, 12 k-points, spin-polarised): 9.2 min on 16 vCPUs (AMD EPYC).", "HSE06 DFPT permittivity and Born charges with their ground state (68 atoms, 12 k-points, further k-points of its own for the field's response, spin-polarised): 1.9 h on 32 vCPUs (Intel Xeon).", "PBEsol+U single point, 3 runs (68 atoms, spin-polarised): from 20 s (12 k-points) to 82 s (60 k-points) on 16 vCPUs (AMD EPYC), summing to 2.0 min.", "PBEsol+U search for the lowest filling of the orbitals (68 atoms, 4 k-points, spin-polarised, light settings): 37 s on 16 vCPUs (AMD EPYC).", "PBEsol+U relaxation (68 atoms, 12 k-points, spin-polarised, 8 steps): 85 s on 16 vCPUs (AMD EPYC).", "PBEsol+U single point with band energies, 3 runs (68 atoms, 60 k-points, spin-polarised): from 2.1 min (bands at 15 k-points) to 3.3 min (bands at 69 k-points) on 16 vCPUs, summing to 7.8 min.", "PBEsol+U DFPT Γ-point phonons, permittivity and Born charges with their ground state (68 atoms, 32 k-points, further k-points of its own for the field's response, spin-polarised): 66 min on 16 vCPUs (AMD EPYC).", "Together these used 391 vCPU-hours."]}}